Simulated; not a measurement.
{"formula": "Ti8C5", "space_group": "R-3m", "property": "surface energy and work function", "of": {"face": "(1 0 -1 1)", "terminations": ["4 Ti, with 3 C at 1.22 Å beneath it as cut", "2 C, with 4 Ti at 1.27 Å beneath it as cut"]}, "method": {"name": "r²SCAN on a slab", "program": "dft", "known_error": "In our r²SCAN tests, work functions were 0.2 eV too low on average and up to 0.7 (37 faces of 16 crystals), and five elements' mean surface energies within 21% of measurement; compounds' are untested."}, "notes": ["The surface stress is rough: in our test on one face of a metal, it went from 0.8 to 1.9 N/m with the mesh and the thickness.", "The cut breaks 37.3 Ti–Ti (2.97 to 3.19 Å) and 18.6 Ti–C (2.10 to 2.16 Å) bonds per nm², for the two new faces together.", "The slab's two sides differ, so its energy and stress are their means, and any pair of numbers is in the order of the terminations.", "The slab is bare and stoichiometric. A learned potential (PET-OMat) chose its cut and starting positions, from which r²SCAN relaxed it, with its middle held. A reconstruction may have been missed, and no other thickness was tried."], "caution": "The crystal's structure or ground state is in some doubt; see the notes after the results.", "structure": {"cell": {"a": 6.121, "c": 14.852}, "sites": [["Ti", "6c", 0, 0, 0.2442], ["Ti", "18h", 0.162, 0.838, 0.0877], ["C", "3a", 0, 0, 0], ["C", "3b", 0, 0, 0.5], ["C", "9d", 0.5, 0, 0.5]], "relaxed_in": "r²SCAN", "starting_structure": "a calculated one from the Materials Project", "slab": {"atoms": 39, "thickness_A": 15.0, "surface_cell": {"a": 6.08, "b": 6.08, "gamma": 119.6}}}, "values": {"mean_surface_energy_J_per_m2": 3.46, "work_function_eV": [4.63, 5.43], "mean_tensile_surface_stress_averaged_over_directions_N_per_m": -0.6, "outer_atoms_move_out_from_slab_middle_A": [{"Ti": -0.04}, {"C": {"least": -0.37, "greatest": -0.19}}]}, "ground_state": {"method": "r²SCAN", "program": "dft", "energy_above_hull_meV_per_atom": 21, "magnetic_order": "none"}, "notes_on_the_results": {"notes": ["Another cut of this face gives 3.13 J/m².", "The remaining notes are on the crystal's structure and ground state.", "Learned potentials relaxed some other structures of this formula and put them higher, and DFT didn't calculate them, so one may still be lower."]}, "run_times": {"this_property": ["The learned potential PET-OMat, first guess at the structure, which DFT may not use (13 atoms): 8 s on 4 vCPUs (Intel Xeon).", "The learned potential PET-OMat, screening and relaxations of candidate slabs, 3 runs (at most 112 atoms): from 44 s (1 face) to 4.5 min (12 faces) on 16 vCPUs (AMD EPYC), summing to 6.8 min.", "r²SCAN relaxation in a fixed cell, 5 runs (cell with vacuum): from 84 s (39 atoms, 36 k-points, 4 steps) to 32 min (78 atoms, 24 k-points, 6 steps) on 16 vCPUs, summing to 68 min.", "r²SCAN single point, 10 runs: from 19 s (13 atoms, 1,053 k-points) to 3.7 min (78 atoms, 54 k-points, cell with vacuum) on 16 vCPUs, summing to 15 min.", "Together these used 24 vCPU-hours.", "These runs were for 5 cuts of its faces together."]}}